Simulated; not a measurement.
{"material": "amorphous SiO₂/largely crystalline HfO₂ with an oxide layer of Pr, at 10.9×10¹⁴ cations/cm²", "family": "thinner and thicker dipole layers between amorphous silica and largely crystalline hafnia", "design": {"dopant": "Pr", "codopant": null, "share": 50, "cations": 12}, "added_cations_1e14_per_cm2": {"Pr": 10.88}, "method": "Learned potentials made this structure. NEP89 quenched the two films, and PET-MAD relaxed them, and then, with every mass set to 25 u, melted the middle of the stack at 5000 K, held it at 3200 K for 4.5 ps, cooled it to 1400 K in 9 ps and then to 100 K, and relaxed it. r²SCAN in our DFT code at 500 eV (PAW, Γ point, dipole correction) then relaxed it for up to 12 steps, towards 0.12 eV/Å. Atoms tagged 0 stayed where the potentials put them, and those tagged 2 moved as one body. The undoped stacks' and crystalline oxides' values were calculated beforehand in our DFT code, with the same PAW files. A threshold shift is the vacuum step of a blank, which is the same stack with a layer of HfO₂, less this stack's. The learned potential is poor for open 4f shells, so it melted La in place of Pr, and only the DFT relaxation tells the two apart. There Pr is trivalent, with its 4f electrons held in the core, so their levels are left out of the gap. The blank's layer has as many cations as this one. What HSE06 adds to the blank is taken from a blank with eight. No cell was tested for whether bonds still join the silica to the hafnia.", "check_against_measurements": "At this dose the method failed its check. With La, Al and Y, mean shifts from the blank were 0.37 V off, where predicting no shift gives 0.29, though the three came out in the measured order. From the stack with no layer, which wasn't the check's zero, they were 0.20 V off. The measured values were interpolated or scaled from other doses, and the other elements and quantities are unchecked at this one. No measured shift was compared for Pr.", "limits": "There is no silicon channel, gate metal or fixed charge, and the layer was put at the interface by hand. The potentials have no explicit long-range electrostatics. PET-MAD's energies favour large dipoles more than r²SCAN's do, so it probably exaggerates differences between layers. The slab's free faces can set its gap. The melt's height is fixed by an assumed volume for each oxide, which the added thickness mostly repeats.", "note": "This is one small glass. Its step scatters from glass to glass by 0.6 to 1.2 V, depending on the layer, so only the mean of many is a prediction. A state's shares are as our DFT code divides it among the atoms, and another division would give other shares.", "caution": "Some of these results are doubtful; see the notes after them.", "zero_of_the_shifts": "The blank only adds HfO₂ to HfO₂, which should shift nothing, yet its vacuum step lies 0.41 ± 0.05 V from that of the stack with no layer, for an unknown cause. So the zero of these shifts is unsure by about that much, and those from the blank were mostly more negative than the measured ones.", "threshold_shift_of_all_cells_V": {"mean": -0.858, "standard_error": 0.08, "cells": 127, "mean_from_the_stack_with_no_layer": -0.445}, "r2SCAN": {"vacuum_step_hafnia_less_silica_eV": -0.161, "slab_gap_eV": 3.644, "highest_filled_state_shares": {"O": 0.95, "Si": 0.0, "Hf": 0.05, "Pr": 0.0}, "lowest_empty_state_shares": {"O": 0.6, "Si": 0.17, "Hf": 0.02, "Pr": 0.21}, "threshold_shift_V": -1.248, "largest_force_left_eV_per_angstrom": 1.099, "dopants": {"Pr": {"effective_coordination_number": 5.4, "oxygen_bond_angstrom": 2.41, "share_of_its_oxygens_on_Si": 0.36, "share_of_its_oxygens_on_Hf": 0.57}}, "Si_O_Si_bridges": 42, "oxygens_on_one_Si": 12, "O_O_bonds": 0}, "structure_from_the_learned_potentials": {"cell_angstrom": [10.5, 10.5, 31.0], "elements": "O O Si O O O O O O O Si O O O Si Si O O Si Si O O Si Si O O Si O Si Si O Si Si Si Si Si O Si Si O Si O Si O O O O O Si O O O O O O Si O O O O O O O Si O O Si O O O O O Hf O O Hf O O O O O Hf Hf Hf O Hf O O O O Hf O O O Hf O O Hf Hf O O O O O O O Hf O O O Hf Hf Hf O O O O O O O O Hf O O O Hf Hf Hf O Hf O Hf O O Hf O O O O Hf Hf Hf O O O Pr Pr O Pr O O O Pr Pr O O O O O Pr O Pr O Pr Pr O O O O Pr Pr Pr O O", "tags": "010111010010110100001001011111000111000000000101000011110111110111111000211212212211112222212211112211211212211121122121221121121222211211221221111111111111111111111111111111", "positions_angstrom": [[8.918, 8.432, 8.398], [4.393, 9.452, 12.418], [9.775, 1.052, 7.164], [7.955, 0.363, 10.66], [0.612, 9.458, 9.661], [5.428, 0.866, 11.066], [4.837, 8.443, 7.996], [9.532, 6.642, 12.978], [6.283, 1.078, 8.612], [0.777, 1.049, 6.577], [7.617, 9.405, 11.325], [5.702, 6.305, 5.568], [0.545, 0.811, 11.378], [4.838, 6.763, 10.006], [7.134, 6.383, 6.44], [0.956, 10.489, 12.794], [3.78, 4.45, 5.313], [2.109, 9.531, 5.452], [1.842, 8.138, 6.294], [5.511, 2.351, 7.966], [1.001, 5.08, 16.966], [2.535, 3.349, 7.267], [4.111, 5.93, 5.964], [7.897, 4.222, 10.401], [6.579, 3.515, 7.744], [10.239, 0.489, 13.76], [0.7, 0.634, 9.757], [5.758, 6.623, 12.739], [9.989, 4.714, 16.521], [9.908, 8.326, 9.737], [4.159, 5.885, 7.587], [8.142, 3.76, 7.466], [2.794, 3.078, 8.836], [2.7, 2.271, 13.58], [2.499, 4.49, 11.412], [10.184, 6.0, 11.663], [8.94, 2.442, 6.865], [2.239, 0.499, 6.15], [9.228, 8.556, 6.808], [8.087, 7.658, 6.038], [5.133, 6.892, 8.431], [8.111, 5.044, 6.44], [3.501, 2.99, 6.002], [4.367, 2.756, 9.035], [4.866, 2.257, 6.492], [2.565, 3.045, 12.139], [2.849, 6.98, 5.645], [6.645, 5.173, 10.743], [3.508, 9.333, 8.326], [3.264, 0.193, 7.432], [6.653, 6.576, 7.982], [2.259, 8.384, 7.863], [8.902, 8.552, 10.971], [1.156, 5.266, 11.96], [1.501, 2.745, 14.513], [4.851, 9.789, 10.955], [0.204, 7.961, 6.35], [2.334, 4.269, 9.808], [7.242, 2.756, 10.634], [8.997, 5.995, 16.613], [6.223, 8.978, 10.572], [2.379, 0.657, 13.263], [8.663, 4.085, 8.977], [6.75, 1.297, 10.184], [3.641, 9.729, 9.88], [10.425, 6.836, 10.244], [5.324, 5.966, 11.355], [1.888, 1.702, 9.31], [9.161, 4.632, 11.39], [9.102, 10.183, 6.555], [2.8, 1.732, 5.22], [9.939, 0.973, 8.784], [10.26, 8.086, 25.354], [4.633, 7.49, 16.848], [6.572, 1.125, 20.409], [6.76, 2.838, 25.356], [1.351, 5.631, 22.103], [1.513, 4.131, 25.728], [3.26, 1.363, 23.967], [8.711, 5.635, 22.101], [10.259, 9.337, 23.77], [3.26, 2.837, 25.354], [6.992, 6.096, 21.047], [10.344, 4.327, 21.679], [8.902, 2.835, 21.642], [8.647, 7.522, 17.905], [8.51, 1.692, 25.78], [3.26, 6.614, 23.968], [6.761, 6.613, 23.968], [8.509, 9.381, 25.728], [8.511, 5.501, 24.255], [1.764, 0.411, 22.104], [10.261, 6.615, 23.964], [1.509, 1.69, 25.778], [3.238, 9.639, 20.812], [10.356, 9.853, 20.602], [3.35, 6.013, 19.126], [10.192, 1.077, 21.513], [3.26, 8.087, 25.355], [5.01, 1.691, 25.78], [5.028, 0.346, 17.576], [9.39, 3.479, 17.471], [10.26, 1.364, 23.968], [1.015, 2.705, 21.525], [1.125, 8.912, 12.935], [5.011, 6.941, 25.78], [6.843, 2.433, 21.968], [6.759, 9.336, 23.772], [10.259, 4.088, 23.774], [4.91, 0.023, 22.231], [8.54, 3.237, 19.369], [6.076, 9.147, 16.603], [6.762, 8.086, 25.355], [9.694, 1.622, 19.564], [2.354, 9.493, 18.985], [5.006, 4.132, 25.729], [8.507, 4.133, 25.73], [4.129, 2.158, 14.31], [6.76, 1.364, 23.968], [3.569, 1.276, 20.17], [8.513, 6.94, 25.78], [5.01, 0.25, 24.255], [4.113, 3.177, 18.002], [2.376, 7.86, 21.199], [3.26, 4.087, 23.77], [3.107, 2.294, 21.843], [6.527, 9.693, 21.359], [1.509, 0.251, 24.253], [8.307, 0.39, 22.186], [5.01, 5.501, 24.256], [5.01, 9.381, 25.728], [8.509, 0.252, 24.255], [6.76, 4.086, 23.772], [6.957, 3.999, 20.624], [3.235, 5.971, 21.111], [1.508, 9.381, 25.726], [3.036, 3.99, 20.745], [7.661, 8.001, 21.28], [3.26, 9.335, 23.771], [10.26, 2.837, 25.356], [5.19, 1.744, 18.901], [1.509, 5.501, 24.256], [1.509, 6.941, 25.78], [4.978, 2.756, 22.238], [7.485, 9.482, 12.908], [9.269, 8.944, 14.521], [3.312, 8.319, 14.052], [7.22, 6.196, 19.052], [10.313, 7.821, 21.472], [10.039, 4.565, 19.76], [7.762, 2.403, 13.715], [2.174, 9.059, 15.892], [5.977, 0.693, 13.675], [7.442, 5.898, 14.343], [3.909, 5.193, 11.736], [1.472, 1.521, 17.62], [4.726, 9.766, 15.073], [6.417, 4.546, 15.817], [9.798, 8.773, 16.715], [0.123, 10.283, 18.338], [5.115, 5.964, 21.879], [5.396, 5.345, 17.702], [7.255, 0.142, 15.632], [9.94, 2.81, 13.22], [3.052, 0.724, 16.216], [9.522, 4.132, 15.05], [10.197, 7.618, 19.127], [7.295, 7.81, 15.615], [6.875, 2.769, 18.241], [7.66, 2.533, 16.014], [1.82, 3.516, 18.627], [2.266, 7.573, 17.729], [7.328, 8.981, 18.176], [5.027, 8.922, 20.295]]}, "structure_after_r2SCAN": {"cell_angstrom": [10.5, 10.5, 31.0], "elements": "O O Si O O O O O O O Si O O O Si Si O O Si Si O O Si Si O O Si O Si Si O Si Si Si Si Si O Si Si O Si O Si O O O O O Si O O O O O O Si O O O O O O O Si O O Si O O O O O Hf O O Hf O O O O O Hf Hf Hf O Hf O O O O Hf O O O Hf O O Hf Hf O O O O O O O Hf O O O Hf Hf Hf O O O O O O O O Hf O O O Hf Hf Hf O Hf O Hf O O Hf O O O O Hf Hf Hf O O O Pr Pr O Pr O O O Pr Pr O O O O O Pr O Pr O Pr Pr O O O O Pr Pr Pr O O", "tags": "010111010010110100001001011111000111000000000101000011110111110111111000211212212211112222212211112211211212211121122121221121121222211211221221111111111111111111111111111111", "positions_angstrom": [[8.918, 8.432, 8.398], [4.361, 9.466, 12.463], [9.775, 1.052, 7.164], [7.852, 0.459, 10.879], [0.635, 9.48, 9.63], [5.323, 0.892, 11.06], [4.837, 8.443, 7.996], [9.502, 6.795, 12.911], [6.283, 1.078, 8.612], [0.777, 1.049, 6.577], [7.586, 9.447, 11.46], [5.702, 6.305, 5.568], [0.511, 0.934, 11.298], [4.774, 6.766, 9.974], [7.134, 6.383, 6.44], [0.983, 10.606, 12.646], [3.78, 4.45, 5.313], [2.109, 9.531, 5.452], [1.842, 8.138, 6.294], [5.511, 2.351, 7.966], [0.306, 5.313, 16.759], [2.535, 3.349, 7.267], [4.111, 5.93, 5.964], [7.884, 4.267, 10.405], [6.579, 3.515, 7.744], [10.256, 0.495, 13.649], [0.721, 0.655, 9.715], [5.494, 6.818, 12.611], [9.308, 5.075, 16.223], [9.889, 8.392, 9.749], [4.159, 5.885, 7.587], [8.142, 3.76, 7.466], [2.794, 3.078, 8.836], [2.618, 2.395, 13.541], [2.421, 4.543, 11.356], [10.14, 6.053, 11.648], [8.94, 2.442, 6.865], [2.239, 0.499, 6.15], [9.228, 8.556, 6.808], [8.087, 7.658, 6.038], [5.133, 6.892, 8.431], [8.111, 5.044, 6.44], [3.501, 2.99, 6.002], [4.367, 2.756, 9.035], [4.866, 2.257, 6.492], [2.333, 3.129, 12.116], [2.849, 6.98, 5.645], [6.68, 5.284, 10.78], [3.508, 9.333, 8.326], [3.264, 0.193, 7.432], [6.653, 6.576, 7.982], [2.259, 8.384, 7.863], [8.921, 8.742, 10.98], [1.172, 5.456, 11.898], [1.394, 2.691, 14.543], [4.813, 9.782, 10.997], [0.204, 7.961, 6.35], [2.259, 4.276, 9.758], [7.147, 2.832, 10.581], [8.549, 6.528, 16.233], [6.224, 9.012, 10.639], [2.38, 0.766, 13.188], [8.663, 4.085, 8.977], [6.677, 1.333, 10.234], [3.629, 9.698, 9.885], [10.302, 6.869, 10.211], [5.245, 5.963, 11.306], [1.919, 1.692, 9.262], [9.173, 4.63, 11.398], [9.102, 10.183, 6.555], [2.8, 1.732, 5.22], [9.939, 0.973, 8.784], [9.579, 8.4, 24.94], [3.034, 6.977, 15.966], [5.94, 1.626, 19.859], [6.079, 3.152, 24.942], [0.608, 6.006, 21.682], [0.832, 4.446, 25.314], [2.579, 1.677, 23.552], [8.02, 6.01, 21.697], [9.577, 9.652, 23.356], [2.579, 3.151, 24.94], [6.251, 6.406, 20.711], [9.6, 4.676, 21.261], [8.178, 3.203, 21.292], [7.753, 7.9, 17.689], [7.829, 2.006, 25.366], [2.579, 6.928, 23.554], [6.08, 6.927, 23.554], [7.827, 9.695, 25.314], [7.829, 5.815, 23.841], [1.079, 0.821, 21.705], [9.58, 6.93, 23.55], [0.828, 2.005, 25.364], [2.489, 10.025, 20.252], [9.675, 10.196, 20.304], [2.726, 6.512, 18.844], [9.477, 1.442, 21.115], [2.579, 8.401, 24.941], [4.329, 2.005, 25.366], [4.202, 0.883, 17.492], [8.493, 3.956, 17.108], [9.578, 1.678, 23.554], [0.297, 3.088, 20.936], [1.149, 9.02, 12.65], [4.33, 7.255, 25.366], [6.16, 2.661, 21.609], [6.078, 9.65, 23.358], [9.578, 4.402, 23.36], [4.407, 0.315, 21.716], [7.708, 3.561, 18.986], [5.576, 9.998, 16.79], [6.08, 8.4, 24.941], [8.883, 1.949, 19.17], [1.604, 9.81, 18.46], [4.325, 4.446, 25.315], [7.826, 4.447, 25.316], [4.093, 2.395, 14.173], [6.079, 1.678, 23.554], [2.765, 1.725, 19.774], [7.831, 7.254, 25.366], [4.329, 0.565, 23.841], [3.244, 3.734, 17.669], [1.628, 8.287, 20.816], [2.579, 4.401, 23.356], [2.384, 2.703, 21.5], [5.894, 10.02, 20.517], [0.828, 0.565, 23.839], [7.578, 0.768, 21.754], [4.329, 5.815, 23.842], [4.328, 9.695, 25.314], [7.828, 0.566, 23.841], [6.079, 4.4, 23.358], [6.228, 4.345, 20.288], [2.525, 6.384, 20.776], [0.827, 9.696, 25.312], [2.364, 4.406, 20.408], [6.939, 8.32, 20.895], [2.579, 9.65, 23.357], [9.579, 3.151, 24.942], [4.391, 2.432, 18.635], [0.828, 5.816, 23.842], [0.828, 7.255, 25.366], [4.285, 3.045, 21.806], [7.458, 9.326, 13.05], [9.767, 8.774, 14.275], [3.024, 8.324, 14.123], [6.431, 6.58, 18.709], [9.598, 8.135, 21.149], [9.252, 4.869, 19.356], [7.523, 2.219, 13.572], [1.241, 9.192, 15.489], [5.646, 0.643, 13.685], [6.969, 6.75, 14.336], [3.92, 5.061, 11.63], [0.599, 1.781, 17.29], [4.239, 9.903, 15.256], [5.797, 5.176, 15.319], [8.831, 9.208, 16.396], [-0.733, 10.537, 18.054], [4.396, 6.325, 21.551], [4.523, 5.76, 17.227], [6.58, 0.769, 15.819], [9.653, 2.776, 13.274], [2.232, 0.845, 16.096], [8.967, 4.456, 14.742], [9.457, 7.92, 18.778], [6.186, 8.06, 16.247], [6.01, 3.386, 17.777], [6.858, 3.207, 15.55], [0.987, 3.704, 18.42], [1.297, 7.606, 17.413], [6.789, 9.622, 18.465], [4.252, 9.288, 19.646]]}, "notes_on_the_results": {"known_limit": "Where our DFT code holds a lanthanide's 4f shell in the core, it uses pslibrary's PAW files with an added f projector. That projector was set by agreement with VASP, so a repeat in VASP isn't wholly independent. "}, "run_times": ["melt and quench of 2 cells with the learned potential PET-MAD, 64 runs (174 atoms): 2,315 to 6,805 s each on 4 vCPUs (AMD EPYC, Intel Xeon).", "r²SCAN relaxation in our DFT code, 128 runs (174 atoms): 188 to 1,014 s each on 16 vCPUs (AMD EPYC, Intel Xeon).", "HSE06 single point in our DFT code, 4 runs (174 atoms): 614 to 946 s each on 16 vCPUs (AMD EPYC, Intel Xeon)."]}